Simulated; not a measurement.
{"formula": "Na2Ni2MnO6", "space_group": "C2/m", "property": "magnetic ordering temperature, exchange couplings and magnons", "method": {"name": "r²SCAN linear response, with a classical Monte Carlo", "program": "The DFT code and UppASD 6.0.2"}, "notes": ["These values belong to the calculated collinear order, which may well not be the real one, and another order would have others.", "The spins are turned slightly, with all the electrons free to relax, and the energy is mapped on E = −Σ J e·e over pairs of unit vectors, so a positive J favours parallel spins.", "The response leaves out the U with which the crystal was relaxed.", "The model leaves out anisotropy, which can hold a collinear order against a small gain.", "The Curie–Weiss temperature is much rougher than an ordering temperature, and can have the wrong sign where couplings compete.", "A coupling's neighbours are the number of such pairs that an atom of its first site has, on average.", "An element's sites are numbered as they come in the structure.", "The remaining notes are on the crystal's structure and ground state.", "In our tests on oxides, the gap in r²SCAN with a U missed measured ones by 0.5 eV on average, and was about as often too wide as too narrow.", "r²SCAN+U can choose the wrong magnetic order, or give one to a crystal that really has none."], "caution": "Some of these results are doubtful; see the notes after them.", "structure": {"cell": {"a": 5.142, "b": 8.433, "c": 5.726, "beta": 109.51}, "sites": [["Na", "4g", 0, 0.1733, 0], ["Ni", "4h", 0, 0.3336, 0.5], ["Mn", "2c", 0, 0, 0.5], ["O", "4i", 0.2609, 0, 0.3216], ["O", "8j", 0.2112, 0.1679, 0.6919]], "relaxed_in": "r²SCAN+U (U = 2.4 eV on Ni and 1.7 eV on Mn)", "starting_structure": "a calculated one from the Open Quantum Materials Database"}, "values": {"neel_temperature_K": null, "mean_field_temperature_K": null, "curie_weiss_temperature_K": -90, "model_keeps_the_order": false, "magnon_bandwidth_meV": null, "mean_spins_with_what_they_induce_μB": {"Ni": 1.01, "Mn": 2.92}, "chief_couplings": [{"pair": "Ni–Ni", "distance_Å": 2.81, "neighbours": 1, "spins": "parallel", "J_meV": 1.2}, {"pair": "Ni–Ni", "distance_Å": 2.93, "neighbours": 2, "spins": "opposed", "J_meV": -2.0}, {"pair": "Ni–Ni", "distance_Å": 5.62, "neighbours": 1, "spins": "parallel", "J_meV": -0.19}, {"pair": "Ni–Ni", "distance_Å": 5.62, "neighbours": 2, "spins": "parallel", "J_meV": 0.0}, {"pair": "Ni–Ni", "distance_Å": 5.86, "neighbours": 2, "spins": "parallel", "J_meV": 0.7}, {"pair": "Ni–Mn", "distance_Å": 2.81, "neighbours": 1, "spins": "opposed", "J_meV": -21.5}, {"pair": "Ni–Mn", "distance_Å": 2.93, "neighbours": 2, "spins": "parallel", "J_meV": -0.6}, {"pair": "Ni–Mn", "distance_Å": 5.86, "neighbours": 2, "spins": "opposed", "J_meV": 0.7}]}, "ground_state": {"method": "r²SCAN+U", "program": "dft", "energy_above_hull_meV_per_atom": 1, "magnetic_order": "antiferromagnetic"}, "notes_on_the_results": {"notes": ["In this calculation it is an insulator. The moment on O2 (0.17 μB) counts as induced, and not as a spin. Induced moments are by Hirshfeld's partitioning.", "All of one atom's couplings add up to: Ni +25.2, Mn +39.4 meV. In such a sum each counts as positive where it favours this order. The model fades them out between 7 and 14 Å, and each sum is of the faded ones, though the chief couplings are given whole. In the model, parallel spins lie 29 meV per spin above this order, with the structure held.", "Cooled in UppASD, the model ends in a spiral or canted state, 0.29 meV per spin below this order. That gain is 1.9% of the cooled state's energy. In that state the Ni–Ni pairs at 5.86 Å that are parallel in this order have a mean cosine of −0.71, and the Ni–Mn pairs at 5.86 Å that are opposed in this order have a mean cosine of +0.71.", "In a classical Monte Carlo (UppASD) the cooled state orders at 8.9 K, against 124 K in mean field. Since that state isn't the collinear order that was calculated, neither of its temperatures is given as a value. Couplings from small turns may not hold so far from the calculated order, so they suggest only that turning some spins would lower it. In one direction its order has next to no stiffness, since its layers or chains are hardly coupled or since couplings cancel, and a lone layer or chain of such spins never quite orders. So the Monte Carlo's figure is only an estimate: the temperature at which the order spreads across the finite sample that was simulated, or across one of its layers. Whether and where the real crystal orders would depend on its anisotropy and on quantum fluctuations, which are left out.", "The response is on a k-mesh of 128 points, with a smearing of 0.05 eV.", "With the same couplings, quantum spins that all had one S would have mean-field and Curie–Weiss temperatures (S + 1)/S times as large as these classical ones. But the model's moments differ in size, and if the real spins do too, no such factor holds.", "For Cr, Mn, Fe and Ni, r²SCAN's couplings are usually too strong (judging by Alaei et al., arXiv:2504.15764). Classical spins order too low, which partly hides that in the temperature."]}, "run_times": {"this_property": ["r²SCAN single point (22 atoms, 64 k-points, spin-polarised, light settings): 26 s on 16 vCPUs (Intel Xeon).", "r²SCAN single point with exchange couplings (22 atoms, 128 k-points, spin-polarised): 2.4 min on 16 vCPUs (Intel Xeon).", "UppASD, classical Heisenberg Monte Carlo temperature scan with the model's ground state (6 spins and 876 couplings per cell, supercells of some thousands of spins): 4.0 min on 2 vCPUs (Intel Xeon).", "Together these used 53 vCPU-minutes."]}}